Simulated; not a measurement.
{"formula": "Ag6TeS2", "space_group": "C2/m", "property": "Bader charges", "method": {"name": "r²SCAN+rVV10, with Bader's analysis of the density", "program": "our DFT code", "known_error": "In our tests on over 100 crystals, our DFT code's and VASP's mean charges of an element differed by 0.01 e in the median, and by about 0.3 e at most, in perchlorates, where our DFT code's match a calculation with all the electrons."}, "notes": ["A Bader charge is not an oxidation state: in a salt it's usually smaller, and in an alloy it also counts how the atoms share the space.", "Our own script averages the atoms' charges, and gives any maximum of the density on a bond between two like atoms of a non-metal or metalloid to those atoms.", "Electrons between the atoms, as in an electride, count as an atom's unless the density has a maximum there.", "The values leave out spin–orbit coupling.", "The remaining notes are on the crystal's structure and ground state.", "r²SCAN+rVV10 puts Cu's and Ag's filled d levels too high, so such a compound's gap is typically 0.6 to 1.1 eV too narrow, and can close."], "caution": "The crystal's structure or ground state is in some doubt; see the notes after the results.", "structure": {"cell": {"a": 13.109, "b": 4.319, "c": 8.435, "beta": 114.26}, "sites": [["Ag", "4i", 0.0557, 0, 0.3444], ["Ag", "4i", 0.2951, 0, 0.4282], ["Ag", "4i", 0.356, 0, 0.8289], ["Te", "2a", 0, 0, 0], ["S", "4i", 0.1495, 0, 0.6639]], "relaxed_in": "r²SCAN+rVV10", "starting_structure": "a calculated one from the Alexandria database"}, "values": {"mean_charges_e": {"Ag": 0.28, "Te": -0.36, "S": -0.66}, "mean_basin_volumes_Å3": {"Ag": 21.3, "Te": 35.1, "S": 25.9}}, "ground_state": {"method": "r²SCAN+rVV10", "program": "our DFT code", "energy_above_hull_meV_per_atom": 125, "magnetic_order": "none"}, "notes_on_the_results": {"notes": ["The remaining notes are on the crystal's structure and ground state.", "Another structure of this formula, one from Alexandria in space group C2/c, lies 94 meV per atom below the crystal."]}, "run_times": {"this_property": ["Our DFT code, r²SCAN+rVV10 single point with Bader charges (9 atoms, 432 k-points): 18 s on 16 vCPUs (AMD EPYC)."]}}